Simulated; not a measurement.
{"formula": "UFe3B2", "space_group": "P6/mmm", "property": "surface energy and work function", "of": {"face": "(0 0 0 1)", "terminations": ["UB2, with 3 Fe at 1.50 Å beneath it as cut", "3 Fe, with UB2 at 1.50 Å beneath it as cut"]}, "method": {"name": "r²SCAN on a slab", "program": "dft", "known_error": "In our r²SCAN tests on four faces of Fe and Ni, work functions were 0.25 to 1.0 eV too low, and Fe's mean surface energy matched measurement; other magnets' are untested."}, "notes": ["The slab was started in the crystal's magnetic order, and no other was tried at the face.", "Its f electrons can settle in other orbitals than the crystal's, which isn't checked directly. In our tests that moved a metal's surface energy by about 0.1 J/m², and made an oxide's far too high.", "The surface stress is rough: in our test on one face of a metal, it went from 0.8 to 1.9 N/m with the mesh and the thickness.", "The moments are sizes, for each element's outermost atoms, however deep those lie. Each is within a sphere whose radius is about 0.4 of its atom's shortest bond, so a change in that bond at the face changes the value by that alone.", "The cut breaks 27.5 Fe–B (2.08 Å), 27.5 U–Fe (2.92 Å) and 4.6 U–U (3.00 Å) bonds per nm², for the two new faces together.", "The slab's two sides differ, so its energy and stress are their means, and any pair of numbers is in the order of the terminations.", "The slab is bare and stoichiometric. A learned potential (PET-OMat) chose its cut and starting positions, from which r²SCAN relaxed it, with its middle held. A reconstruction may have been missed, and no other thickness was tried.", "The values leave out spin–orbit coupling.", "The remaining notes are on the crystal's structure and ground state.", "r²SCAN puts the magnetic metals Cr, Fe and Co too low in energy beside many of their compounds, so one that has been made can seem unstable, most of all where that element is among its competing phases.", "A partly filled 5f shell has several states in r²SCAN, and a calculation can end in one that is up to 0.1 eV per atom above the lowest, with another gap and another ranking of the magnetic orders. In our tests, r²SCAN's volumes for metals with moments on uranium ran from 4% too small to 7% too large.", "DFT can miss strong correlation in the 5f bands of uranium, so the real states at the Fermi level may be quite different.", "r²SCAN can give a metal moments that are too large, or that the real one lacks, and can choose the wrong order."], "caution": "Some of these results are doubtful; see the notes after them.", "structure": {"cell": {"a": 5.016, "c": 2.997}, "sites": [["U", "1a", 0, 0, 0], ["Fe", "3g", 0.5, 0, 0.5], ["B", "2c", "1/3", "2/3", 0]], "relaxed_in": "r²SCAN", "starting_structure": "a measured one from the Crystallography Open Database", "slab": {"atoms": 24, "thickness_A": 12.0, "surface_cell": {"a": 5.02, "b": 5.02, "gamma": 120.0}}}, "values": {"mean_surface_energy_J_per_m2": 2.82, "work_function_eV": [2.77, 4.58], "mean_tensile_surface_stress_averaged_over_directions_N_per_m": 1.2, "outer_atoms_move_out_from_slab_middle_A": [{"U": 0.13, "B": -0.18}, {"Fe": -0.06}], "moment_within_spheres_of_topmost_atoms_μB": [{"U": 2.45, "Fe": 0.83}, {"U": 2.13, "Fe": 2.5}], "their_moment_within_spheres_in_the_crystal_μB": [{"U": 1.97, "Fe": 1.3}, {"U": 1.97, "Fe": 1.3}]}, "ground_state": {"method": "r²SCAN", "program": "dft", "energy_above_hull_meV_per_atom": 60, "magnetic_order": "ferrimagnetic"}, "notes_on_the_results": {"notes": ["Those differ slightly, which adds to the error of any difference between the runs, and can by itself fail a check.", "Another cut of this face gives 2.89 J/m².", "The remaining notes are on the crystal's structure and ground state.", "The ground state's moments on uranium are the spins alone, without the orbital moments that spin–orbit coupling brings. The real moments on uranium, and their order, may be quite different, and in many such metals they vanish."]}, "run_times": {"this_property": ["The learned potential PET-OMat, first guess at the structure, which DFT may not use (6 atoms): 8 s on 4 vCPUs (Intel Xeon).", "The learned potential PET-OMat, screening and relaxations of candidate slabs, 4 runs (at most 96 atoms): from 82 s (1 face) to 7.6 min (11 faces) on 16 vCPUs (AMD EPYC), summing to 12 min.", "r²SCAN relaxation in a fixed cell, 4 runs (spin-polarised, cell with vacuum): from 49 s (18 atoms, 104 k-points, 6 steps) to 9.3 min (48 atoms, 40 k-points, 20 steps) on 16 vCPUs (AMD EPYC), summing to 16 min.", "r²SCAN single point, 5 runs (spin-polarised): from 42 s (12 atoms, 1,694 k-points) to 3.4 min (48 atoms, 77 k-points, cell with vacuum) on 16 vCPUs (AMD EPYC), summing to 9.1 min.", "r²SCAN single point, 3 runs (6 atoms, spin-polarised): from 24 s (2,662 k-points) to 96 s (3,458 k-points) on 4 vCPUs, summing to 3.4 min.", "r²SCAN relaxation in a fixed cell (24 atoms, 64 k-points, spin-polarised, cell with vacuum, 6 steps): 3.1 min on 16 vCPUs (AMD EPYC).", "r²SCAN single point (24 atoms, 121 k-points, spin-polarised, cell with vacuum): 2.9 min on 16 vCPUs (AMD EPYC).", "Together these used 12 vCPU-hours.", "These runs were for 5 cuts of its faces together."]}}